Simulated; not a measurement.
{"film": "amorphous In–Ga oxide (In:Ga = 1:5)", "defect": "a proton", "series": "Protons in whole cells of amorphous In–Ga–Zn oxides, from film to film", "method": "Plane-wave PAW DFT in our DFT code, at the one k-point (¼, ¼, ¼) and at the film's own fixed lattice. r²SCAN found the structures, with the middle of a smooth cutoff at 330 eV in the searches and then at 540 eV. HSE06, DD-PBE0 and HISS are single points at those structures, at 510 eV. DD-PBE0 has 1/ε∞ = 0.298 of exact exchange, by the film's calculated ε∞, and HISS is a double range-separated hybrid. An even number of electrons was relaxed without spin, and then tested for a lower magnetic state in r²SCAN, but not in the hybrids. \"HSE06, relaxed\" has each structure converged again in HSE06. The search alone was at the k-point (½, ½, ½). A site is named by the metals about its O in the perfect film. The proton was relaxed from three starts on every O, and from more on the lower ones, with no anneal of the film. The hydride was relaxed in holes throughout the cell, and again about the lowest. A minimum or a hop wasn't kept if its atoms that move over 0.5 Å are 20 or more, and form a chain across the cell, and so join their own images. A glass can relax for good when it's disturbed. So at low or limiting minima the defect was undone and the film relaxed, and any gain of over 0.05 eV was added back there, and at each minimum that is nearer to that film than to the first. That test can miss a gain, so a low site may still owe some of its depth to one. It can also find a gain that a form hadn't taken, which puts that form too high. At −1, H was also searched throughout the cell as a hydroxyl beside two electrons that metals trap, mostly by drawing two metals together as the O between them made way. That search was at (¼, ¼, ¼), and passed over any form whose undoing left the glass itself lower. Each such form has its own correction for images. It had no hops, so how fast it arises is unknown. The table's energies are r²SCAN single points at 540 eV on the search's structures. An O's lowest minimum may also be one that the search for hops came upon, and the low sites were searched hardest. The cell's lowest were relaxed again at 540 eV. A linear fit of ours, of the hybrids' energies to interatomic distances, then picked any further minima of charge +1 that a hybrid might put under the lowest, and up to three of those were converged too. One was passed over if it lay in another relaxed film, or if its own or a neighbour's undoing showed a gain in r²SCAN, or by that fit one of over half its depth in a hybrid. No value is the fit's. A formation energy has the Fermi level at the same method's conduction edge, with the atoms at rest, counts O from ½O₂ and H from ½H₂, and has Kumagai and Oba's correction for a charge's images, as the mean over the cell's converged structures at that charge. The level is the Fermi level at which the lowest forms that were found at the two charges tie, wherever they lie in the cell. It's counted from that edge, so one in the gap is negative. Lengths, charges and harmonic wavenumbers are r²SCAN's. In, Ga and Zn count as bonded to O within 2.65, 2.35 and 2.5 Å, and to H within 2.45, 2.2 and 2.25. A bond to O is broken or made if it passes that by 0.15 Å on both sides.", "film's_making": "The film is modelled by 8 cubic, periodic and stoichiometric cells of 180 atoms, with no surface and no hydrogen of their own. A learned potential cooled each from a melt, at 10 K/ps from 1,900 to 700 K, at no pressure. r²SCAN relaxed the cells to zero pressure, though a cube keeps a shear stress of about 1 GPa, and aged them: it put a vacancy (neutral, and +2) or a proton at each O, or a hydride beside each metal atom, relaxed, undid that and relaxed again, and kept any form that was over 0.04 eV lower with no O–O or metal–metal bond. A wider search can still find lower ones. A sputtered or ALD film isn't made so, and its structure may differ.", "known_errors": "In six cells of different compositions, r²SCAN's search for the proton went on with more starts at every O and about 70% more hops, which lowered the lowest site in one, by 0.06 eV. An anneal by a learned potential, of 32 ps at up to 900 K, then led to a deeper site in two, by 0.12 and 0.18 eV (9 and 15% of the long-range barrier), or in all six, by up to 0.5, if changes that span the cell count. None of those cells was of lowered density. Some of a site's depth in a hybrid may be a gain of the film's that r²SCAN lacks. The remaining tests were of defects at single sites in such films. Forms in five compositions were relaxed again in cells eight times as large, in r²SCAN at the lower cutoff and with no new search. Some bare vacancies then gave their electrons to the band, and fell by 0.4 to 1.5 eV (30% of r²SCAN's gap or more), so the small cell can hold forms that a film wouldn't. They were all three neutral ones whose filled level lay within 0.3 eV of the conduction edge, three of 13 from there to 0.7, and seven of nine at +1 within 0.6, but none of 13 deeper forms. With electrons kept at the defect, 39 levels moved by 0.05 eV (root mean square; 4% of that gap), and 81 formation energies by 0.06, but 20 others, in which more than five atoms move over 0.5 Å, by 0.18 (15%). At the same structures, 16 r²SCAN levels differed in VASP by 0.04 eV, and 40 formation energies by 0.07 (root mean squares; 3 and 5% of the gap). From each method's conduction edge, 29 levels lay on average 0.57 eV higher in r²SCAN than in the RPA with G₀W₀'s edge, and 0.40 higher in HSE06 (19 and 14% of G₀W₀'s gap). DD-PBE0's and HISS's differed from the RPA's by 2 and 5% of it (root mean squares), though their gaps are 17% wider. Those tests were made before the hydroxyl was searched at −1. With about twice the starts its energy stayed within 0.05 eV at 17 of 24 sites, fell at six, by up to 0.3 eV (about 25% of r²SCAN's gap), and rose at one, by 0.4. A site then also starts from the whole cell's other minima, which lowered about one in eight, by a median of 0.3 eV and up to 1.2. Others may be missed by as much. In cells eight times as large, 20 forms with two electrons trapped beside one H were relaxed again too. Five of the nine whose filled level lay over r²SCAN's conduction edge or within 0.3 eV of it gave them to the band, but none of 11 deeper ones. With their electrons kept, their levels moved by 0.05 eV (root mean square; 3% of r²SCAN's gap). With the hydroxyl, 13 r²SCAN levels differed in VASP by 0.02 eV (2% of the gap), and 11 lay on average 0.57 eV over the RPA's, HSE06's 0.36 over, DD-PBE0's 0.04 under and HISS's 0.06 over (19, 12, 1 and 2% of G₀W₀'s gap). The correction for images puts its whole charge at the H, which by a model of two point charges lowers its level by about 0.02 eV.", "lab_check": "We found no measured thermodynamic level or formation energy of this defect in an amorphous film, so those and their trends with composition are unchecked. r²SCAN and HSE06 make H a shallow donor in crystalline ZnO, In₂O₃ and β-Ga₂O₃, as H or muonium is observed to be, while DD-PBE0 and HISS put its (+1/−1) level 0.3 eV under β-Ga₂O₃'s conduction edge. In dense amorphous InGaZnO₄ each method makes the lowest H⁺ stabler than the lowest H⁻ up to the conduction edge, in all eight cells, and in HSE06 no neutral atom was stable at any of 58 sites, as measured carriers and muons imply. A hydroxyl beside two trapped electrons, which was searched after that check, is stabler than the cell's lowest H⁺ at the edge in one of them in DD-PBE0 and HISS, and in none in r²SCAN or HSE06. With no bar set, H⁻'s filled level there (at the 50 or so sites where it stood out from the valence band) was on average 27% shallower in HSE06 than a measured state that grows with H but may be OH's, and 3 to 6% deeper in HISS and DD-PBE0. Five of hydrogen's harmonic wavenumbers in crystalline ZnO and In₂O₃ were 5.3% from measured ones in r²SCAN (root mean square, with the stretches' anharmonicity taken out), which just misses our bar of 5%. HSE06's gap of amorphous InGaZnO₄ is 21% under measured ones, and DD-PBE0's and HISS's are 8 to 9% over.", "cell": {"name": "cell 4", "atoms": "In12 Ga60 O108", "side_Å": 13.06, "film's_density_g/cm³": 5.5, "defects_per_cm³": "4e+20"}, "table_in_r²SCAN": {"columns": "the O and its metals; and at its lowest minimum, H's distances to that O and to the next in Å, the furthest move of an atom of the film in Å, and the energy. Energies are in eV, over the table's lowest.", "rows": ["72 InGa2 0.976 2.20 0.4 0.77", "73 Ga3 0.971 2.13 0.6 1.29", "74 InGa2 0.979 2.47 1.0 1.09", "75 InGa2 0.972 2.14 0.6 0.49", "76 Ga3 0.967 2.17 0.7 0.25", "77 Ga3 0.979 2.26 0.6 0.84", "78 InGa2 0.979 2.23 1.1 0.85", "79 Ga2 1.011 1.48 0.9 0.24", "80 InGa2 0.989 1.90 0.5 0.85", "81 Ga3 1.010 1.68 0.3 1.27", "82 Ga3 0.985 1.86 1.0 1.00", "83 In2Ga2 0.971 1.83 1.0 0.90", "84 InGa2 0.978 2.26 0.6 1.25", "85 Ga3 0.996 2.17 0.7 1.69", "86 InGa2 0.983 1.90 0.9 0.61", "87 InGa2 0.983 1.95 1.0 0.42", "88 InGa2 0.979 2.08 0.7 1.51", "89 InGa3 0.972 2.34 0.6 0.90", "90 InGa2 0.971 2.49 1.0 0.45", "91 Ga3 0.976 2.09 0.6 1.51", "92 Ga3 1.005 1.79 0.4 1.53", "93 Ga3 1.027 1.63 1.0 0.87", "94 InGa2 1.024 1.63 0.6 0.66", "95 In2Ga2 0.971 2.40 1.7 0.63", "96 In2Ga2 0.996 1.64 0.6 1.50", "97 InGa3 0.985 1.91 0.9 0.64", "98 InGa2 0.979 1.92 1.1 0.85", "99 Ga3 0.966 2.48 0.5 0.25", "100 Ga3 1.028 1.47 1.2 1.11", "101 Ga3 0.974 2.16 0.8 0.86", "102 InGa2 1.017 1.66 0.5 0.78", "103 InGa2 0.972 2.23 1.2 0.59", "104 Ga3 1.005 1.82 1.4 1.25", "105 InGa3 1.009 1.55 1.0 1.33", "106 Ga4 1.044 1.47 1.0 0.81", "107 InGa2 1.046 1.56 0.5 1.11", "108 Ga3 1.000 1.71 0.8 1.32", "109 InGa2 1.051 1.41 0.6 0.53", "110 Ga3 0.977 1.95 1.0 0.16", "111 InGa2 0.968 2.43 0.5 0.60", "112 Ga3 0.978 2.08 0.9 0.33", "113 InGa2 0.974 2.25 1.0 0.86", "114 InGa2 0.988 1.74 0.6 1.05", "115 In2Ga 0.973 2.63 0.2 1.03", "116 Ga3 0.979 1.89 0.7 1.06", "117 Ga3 0.973 2.07 0.9 0.74", "119 InGa2 0.986 1.75 0.5 0.98", "120 Ga3 0.975 2.22 0.6 1.23", "121 Ga3 0.982 1.98 0.4 0.73", "122 In2Ga 0.977 2.46 0.6 1.17", "123 Ga3 0.971 2.27 0.6 1.37", "124 Ga3 1.037 1.53 1.1 0.31", "125 InGa2 0.981 2.04 0.6 0.70", "126 Ga3 1.011 1.58 0.8 0.19", "127 Ga3 0.980 2.11 0.6 0.86", "128 In2Ga2 0.983 2.00 0.7 1.49", "129 InGa2 0.983 1.90 0.8 0.46", "130 Ga2 1.054 1.42 0.8 0.00", "131 Ga3 0.996 1.72 0.3 1.51", "132 InGa2 0.982 1.86 1.0 0.45", "133 Ga3 0.974 2.07 0.6 0.46", "134 InGa2 0.971 2.40 1.1 0.68", "135 InGa2 0.977 2.06 0.9 0.31", "136 Ga3 1.045 1.51 0.6 0.15", "137 InGa2 1.018 1.47 0.9 0.41", "138 InGa3 0.994 1.65 1.1 0.53", "139 InGa2 0.994 1.73 1.6 0.57", "140 Ga4 0.971 1.94 0.9 0.81", "141 InGa2 0.976 2.00 0.2 1.40", "142 InGa2 0.976 2.26 0.2 0.68", "143 Ga3 1.009 1.57 0.8 0.83", "144 In2Ga 0.972 2.18 1.4 0.34", "145 Ga3 1.001 1.79 1.0 1.24", "146 Ga3 0.993 1.78 0.2 1.09", "147 InGa2 0.969 2.32 0.4 0.64", "148 InGa2 0.998 1.61 1.0 0.56", "149 InGa2 0.995 1.57 0.6 0.30", "150 InGa2 0.972 2.39 0.7 0.68", "151 InGa2 0.969 2.41 0.4 0.87", "152 Ga3 1.008 1.54 0.9 1.44", "153 InGa2 1.001 1.62 0.4 0.99", "154 Ga3 0.991 1.89 0.7 0.90", "155 Ga3 1.024 1.47 0.6 1.18", "156 Ga3 0.983 1.94 0.8 0.90", "157 In2Ga2 1.027 1.49 1.0 0.59", "158 InGa 0.984 1.74 0.4 0.48", "159 Ga3 0.982 2.40 0.6 1.62", "160 Ga3 1.002 1.68 0.8 1.04", "161 InGa2 0.993 1.71 0.9 1.10", "162 Ga3 0.982 2.02 0.5 1.85", "163 InGa2 1.017 1.54 0.8 1.23", "164 InGa2 0.975 2.23 0.5 0.85", "165 Ga3 1.031 1.52 0.9 0.42", "166 Ga3 1.031 1.68 0.6 0.90", "167 InGa2 0.981 2.23 0.6 1.32", "168 Ga3 0.988 1.98 0.5 0.88", "169 Ga3 0.979 2.42 0.3 1.94", "170 InGa2 1.006 1.69 0.5 1.19", "171 Ga2 1.035 1.53 0.6 0.11", "172 In2Ga2 0.979 1.98 0.6 0.83", "173 Ga3 0.978 1.82 1.2 0.44", "174 InGa3 1.017 1.59 0.5 1.11", "175 InGa2 0.988 1.82 0.6 0.50", "176 InGa2 1.018 1.56 0.5 1.08", "177 InGa2 0.971 2.48 0.4 1.16", "178 Ga3 0.971 2.08 0.3 0.86", "179 InGa2 0.979 2.24 0.7 0.99"], "mean_eV": 0.86, "standard_deviation_eV": 0.41, "mean_by_metals_eV": {"Ga2": "0.12 at 3 sites", "InGa2": "0.81 at 44 sites", "In2Ga": "0.85 at 3 sites", "InGa3": "0.90 at 5 sites", "Ga3": "0.97 at 43 sites", "In2Ga2": "0.99 at 6 sites"}}, "O_on_which_no_minimum_was_kept": {"Ga3": 1}, "cell's_gap_eV": {"r²SCAN": 2.01, "HSE06": 3.14, "DD-PBE0": 4.34, "HISS": 4.18, "HSE06, relaxed": 3.17}, "lowest_at_charge_+1": [{"site": "O 130 (Ga2)", "its_metals_in_the_perfect_film_(and_how_many_O_each_has)": "Ga at 1.77 Å (4 O), Ga at 1.79 Å (4 O)", "hydrogen_is": "a hydroxyl", "hydrogen": [{"nearest_O_Å": 1.054, "next_O_Å": 1.42, "between_those_O_Å": 2.46, "nearest_O's_metals": "Ga at 1.84 Å (4 O), Ga at 1.86 Å (4 O)", "Bader_charge_e": 0.63}], "H's_wavenumbers_cm⁻¹": [2114, 1513, 1069], "film's_change": {"furthest_move": "O by 0.82 Å", "move_over_0.5_Å": "1 O"}, "atoms_within_3.5_Å_xyz": "H 0.00 0.00 0.00; O -0.31 0.63 0.78; O 0.28 -0.69 -1.21; Ga 0.02 2.34 0.17; Ga -1.99 0.03 1.31; Ga 1.76 0.32 -1.60; Ga -1.36 -1.51 -1.40; O -2.06 -1.55 0.35; O 1.41 2.01 -0.95; O 3.32 -0.08 -0.67; O -1.43 3.09 -0.70", "formation_energy_eV": {"r²SCAN": -0.72, "HSE06": -0.56, "DD-PBE0": -0.08, "HISS": -0.24, "HSE06, relaxed": -0.52}}, {"site": "O 171 (Ga2)", "its_metals_in_the_perfect_film_(and_how_many_O_each_has)": "Ga at 1.79 Å (4 O), Ga at 1.82 Å (5 O)", "hydrogen_is": "a hydroxyl", "hydrogen": [{"nearest_O_Å": 1.035, "next_O_Å": 1.53, "between_those_O_Å": 2.55, "nearest_O's_metals": "Ga at 1.89 Å (4 O), Ga at 1.93 Å (5 O)", "Bader_charge_e": 0.64}], "H's_wavenumbers_cm⁻¹": [2445, 1410, 1052], "film's_change": {"furthest_move": "O by 0.61 Å", "move_over_0.5_Å": "1 O", "bonds_broken": "2 Ga–O", "bonds_made": "1 Ga–O"}, "atoms_within_3.5_Å_xyz": "H 0.00 0.00 0.00; O -0.02 0.47 -0.92; O 0.08 -0.43 1.46; Ga 1.50 1.58 -0.75; Ga -1.82 1.12 -1.13; O -2.17 1.10 0.94; O 2.59 0.56 0.46; Ga -1.45 0.08 2.30; Ga 0.87 -2.06 1.71; O 0.78 3.09 0.02; O 0.02 -2.75 -1.73; O 2.15 -2.41 0.37; Ga 2.41 0.61 2.33; O -0.50 -3.24 0.90; O -2.81 -1.97 0.02; Ga 3.26 -1.08 -0.19", "formation_energy_eV": {"r²SCAN": -0.61, "HSE06": -0.39, "DD-PBE0": 0.1, "HISS": -0.02, "HSE06, relaxed": -0.34}}, {"site": "O 110 (Ga3)", "its_metals_in_the_perfect_film_(and_how_many_O_each_has)": "Ga at 1.88 Å (4 O), Ga at 1.98 Å (5 O), Ga at 2.18 Å (5 O)", "hydrogen_is": "a hydroxyl", "hydrogen": [{"nearest_O_Å": 0.977, "next_O_Å": 1.94, "between_those_O_Å": 2.77, "nearest_O's_metals": "Ga at 1.90 Å (4 O), Ga at 2.06 Å (5 O)", "Bader_charge_e": 0.63}], "H's_wavenumbers_cm⁻¹": [3522, 984, 746], "film's_change": {"furthest_move": "Ga by 0.99 Å", "move_over_0.5_Å": "1 Ga and 3 O", "bonds_broken": "1 In–O and 3 Ga–O", "bonds_made": "2 Ga–O"}, "atoms_within_3.5_Å_xyz": "H 0.00 0.00 0.00; O 0.86 -0.07 -0.46; O -1.20 1.33 0.75; Ga 1.52 1.69 -0.74; O -0.43 -1.38 1.96; Ga 0.98 -1.82 -1.55; O -0.95 -1.85 -1.55; Ga -1.96 1.96 -0.77; O -1.06 1.51 -2.27; Ga 1.24 -0.85 2.52; O -2.91 -0.86 0.35; In -2.16 -0.09 2.17; Ga -0.50 2.39 2.11; O 1.28 1.93 2.33; Ga -2.26 -2.37 -0.42; O 0.87 3.22 0.03; Ga 3.36 -0.60 0.08; In -1.14 -0.46 -3.22; O 2.88 -0.39 1.87", "formation_energy_eV": {"r²SCAN": -0.54, "HSE06": -0.41, "DD-PBE0": 0.02, "HISS": -0.25, "HSE06, relaxed": -0.37}}], "lowest_H⁻_at_charge_−1,_from_179_starts": [{"hydrogen_is": "H on metal", "hydrogen": [{"nearest_O_Å": 2.4, "its_metals": "Ga at 1.64 Å (3 O), Ga at 1.79 Å (4 O)", "Bader_charge_e": -0.47}], "H's_wavenumbers_cm⁻¹": [1698, 1087, 881], "film's_change": {"furthest_move": "O by 1.13 Å", "move_over_0.5_Å": "2 O and 2 Ga", "bonds_broken": "1 In–O and 4 Ga–O", "bonds_made": "2 Ga–O"}, "atoms_within_3.5_Å_xyz": "H 0.00 0.00 0.00; Ga 1.28 -1.00 0.25; Ga -1.44 -0.75 -0.76; O -0.86 0.24 -2.23; O -2.27 -0.60 0.87; O 0.52 0.72 2.46; O 1.38 -1.67 -1.46; O 0.53 -2.09 1.48; Ga 0.92 -0.29 -2.58; In -0.90 -0.80 2.53; O 2.76 -0.01 0.68; O 0.23 3.04 0.10; O -1.16 -2.52 -1.39; Ga 0.31 2.53 1.89; O 2.23 0.95 -2.14; O -1.64 2.42 1.75", "formation_energy_eV": {"r²SCAN": 0.17, "HSE06": -0.02, "DD-PBE0": -0.53, "HISS": -0.44, "HSE06, relaxed": -0.05}, "notes": ["Converging it again in HSE06 moved an atom by 0.7 Å, to another structure, whose energy is the one given."]}, {"hydrogen_is": "H on metal", "hydrogen": [{"nearest_O_Å": 2.563, "its_metals": "Ga at 1.55 Å (3 O)", "Bader_charge_e": -0.4}], "H's_wavenumbers_cm⁻¹": [1967, 772, 707], "film's_change": {"furthest_move": "Ga by 0.91 Å", "move_over_0.5_Å": "1 Ga and 3 O", "bonds_broken": "1 In–O and 3 Ga–O", "bonds_made": "1 In–O and 1 Ga–O"}, "atoms_within_3.5_Å_xyz": "H 0.00 0.00 0.00; Ga -0.72 0.58 1.25; Ga 1.01 -2.19 0.74; O -0.84 -2.27 0.85; O -2.04 1.60 0.45; O 1.65 -1.86 -0.92; O 0.49 1.86 1.91; O 1.19 0.47 -2.46; O 1.77 -0.92 1.91; Ga 1.22 2.51 0.31; O 2.53 1.24 -0.03; Ga -2.10 -1.95 -0.53; Ga 0.67 -1.35 -2.50; O -1.11 -1.79 -2.04; Ga -1.69 2.07 -1.30; O -0.07 2.88 -0.99; O -1.75 -0.25 2.50; Ga 3.20 0.22 1.34", "formation_energy_eV": {"r²SCAN": 0.33, "HSE06": 0.12, "DD-PBE0": -0.41, "HISS": -0.37, "HSE06, relaxed": 0.09}}], "level_(+1/−1)_with_H⁻_alone_at_−1,_from_the_conduction_edge_eV": {"r²SCAN": 0.45, "HSE06": 0.27, "DD-PBE0": -0.22, "HISS": -0.09, "HSE06, relaxed": 0.23}, "methods_agree_on_its_sign": false, "lowest_hydroxyls_beside_two_trapped_electrons_at_charge_−1,_from_362_starts": [{"hydrogen_is": "a hydroxyl", "hydrogen": [{"nearest_O_Å": 0.964, "next_O_Å": 2.3, "between_those_O_Å": 2.85, "nearest_O's_metals": "Ga at 1.97 Å (5 O), Ga at 2.09 Å (5 O), Ga at 2.25 Å (5 O)", "Bader_charge_e": 0.59}], "trapped_electrons": {"of_the_highest_filled_level": "Ga with 3 O has 21% (and gains 0.68 e), Ga with 3 O has 19% (and gains 0.58 e)", "closest_of_those_metals": "Ga–Ga at 2.38 Å, against 3.31 in the perfect film"}, "H's_wavenumbers_cm⁻¹": [3746, 792, 608], "film's_change": {"furthest_move": "O by 1.26 Å", "move_over_0.5_Å": "2 O and 2 Ga", "bonds_broken": "1 In–O and 4 Ga–O", "bonds_made": "2 Ga–O"}, "atoms_within_3.5_Å_xyz": "H 0.00 0.00 0.00; O -0.36 -0.32 0.83; O 1.64 1.60 0.20; O 1.69 -0.66 -1.70; Ga 2.56 0.08 -0.20; Ga -0.23 0.83 2.42; O -2.53 0.25 -0.92; Ga -0.37 -2.32 1.45; Ga -2.61 -0.30 0.84; O -0.06 -2.83 -0.37; In 0.20 2.98 -0.40; Ga 0.81 -2.24 -1.96; O -0.22 2.12 -2.30; Ga -1.86 1.31 -2.25; O -0.13 2.68 1.80; O -2.23 1.05 2.10; O 2.87 -1.22 1.09; O -2.24 -2.03 1.43; O 1.62 0.80 2.82; O 0.22 -1.48 3.00", "formation_energy_eV": {"r²SCAN": 0.04, "HSE06": -0.18, "DD-PBE0": -0.66, "HISS": -0.52, "HSE06, relaxed": -0.22}, "notes": ["Converging it again in HSE06 moved an atom by 0.7 Å, to another structure, whose energy is the one given.", "The film doesn't go back once this form is undone, but in r²SCAN stays 0.07 eV over where it began, which could hide a gain of its own."]}, {"hydrogen_is": "a hydroxyl", "hydrogen": [{"nearest_O_Å": 0.962, "next_O_Å": 2.74, "between_those_O_Å": 2.85, "nearest_O's_metals": "Ga at 1.96 Å (6 O), In at 2.24 Å (7 O)", "Bader_charge_e": 0.55}], "trapped_electrons": {"of_the_highest_filled_level": "Ga with 3 O has 20% (and gains 0.66 e), Ga with 3 O has 17% (and gains 0.54 e)", "closest_of_those_metals": "Ga–Ga at 2.46 Å, against 3.07 in the perfect film"}, "H's_wavenumbers_cm⁻¹": [3811, 817, 493], "film's_change": {"furthest_move": "O by 2.43 Å", "move_over_0.5_Å": "2 O", "bonds_broken": "2 Ga–O", "bonds_made": "1 In–O and 2 Ga–O"}, "atoms_within_3.5_Å_xyz": "H 0.00 0.00 0.00; O -0.15 -0.94 0.16; Ga -1.51 -1.26 1.54; O 2.02 -0.17 1.85; In 1.70 -2.06 0.77; O -2.78 -0.14 0.56; O -0.82 -0.02 2.86; Ga -1.21 1.62 -2.21; Ga -2.70 -0.13 -1.32; O 3.00 -0.68 -0.53; O -0.44 2.94 -1.03; Ga 3.10 0.85 0.69; Ga 0.97 0.32 3.22; O -0.38 -2.89 1.82", "formation_energy_eV": {"r²SCAN": 0.36, "HSE06": 0.2, "DD-PBE0": -0.25, "HISS": 0.0, "HSE06, relaxed": 0.15}, "notes": ["The film doesn't go back once this form is undone, but in r²SCAN stays 1.82 eV over where it began, which could hide a gain of its own."]}, {"hydrogen_is": "a hydroxyl", "hydrogen": [{"nearest_O_Å": 0.974, "next_O_Å": 2.35, "between_those_O_Å": 3.14, "nearest_O's_metals": "Ga at 1.93 Å (4 O), Ga at 2.04 Å (5 O), In at 2.53 Å (6 O)", "Bader_charge_e": 0.62}], "trapped_electrons": {"of_the_highest_filled_level": "Ga with 3 O has 22% (and gains 0.70 e), Ga with 3 O has 18% (and gains 0.57 e)", "closest_of_those_metals": "Ga–Ga at 2.47 Å, against 3.30 in the perfect film"}, "H's_wavenumbers_cm⁻¹": [3624, 958, 571], "film's_change": {"furthest_move": "O by 2.22 Å", "move_over_0.5_Å": "5 O and 1 Ga", "bonds_broken": "1 In–O and 6 Ga–O", "bonds_made": "3 Ga–O"}, "atoms_within_3.5_Å_xyz": "H 0.00 0.00 0.00; O -0.03 0.91 0.33; O -0.42 -2.16 0.82; Ga -0.12 0.69 2.36; Ga 0.55 2.23 -0.95; O -1.26 -1.55 -1.73; O 1.78 -0.92 -1.77; O 0.42 1.26 -2.53; O -2.01 0.62 2.00; O 1.86 0.69 2.30; In -2.35 1.94 0.33; Ga 0.48 -2.20 -2.14; O 2.33 -1.90 1.08; Ga -1.83 -2.63 -0.31; O 0.07 -0.98 3.18; O -3.19 0.46 -1.03; O -1.03 3.13 -0.87; Ga 3.13 -1.27 -0.51", "formation_energy_eV": {"r²SCAN": 0.39, "HSE06": 0.14, "DD-PBE0": -0.33, "HISS": -0.18, "HSE06, relaxed": 0.11}}], "that_level_with_the_lower_of_H⁻_and_a_hydroxyl_beside_two_trapped_electrons_eV": {"r²SCAN": 0.38, "HSE06": 0.19, "DD-PBE0": -0.29, "HISS": -0.13, "HSE06, relaxed": 0.15}, "methods_agree_on_that_one's_sign": false, "notes": ["The defect was undone at 87 minima of charge +1, and the film gained under 0.05 eV at each."], "run_times": ["rough r²SCAN relaxations of a search, in our DFT code, 85 runs (180 to 181 atoms): 13 to 62 s each on one H200.", "r²SCAN single points at the search's sites, with the search for lower states, in our DFT code, 5 runs (181 atoms): 40 to 80 s each on one H200.", "r²SCAN single points at the search's sites, with the search for lower states, in our DFT code (181 atoms): 24 s on one H100.", "r²SCAN relaxation and single point, in our DFT code, 10 runs (180 to 181 atoms): 11 to 18 s each on one H200.", "single points in HSE06, DD-PBE0, HISS, with the search for lower states, in our DFT code, 22 runs (180 to 181 atoms): 37 to 65 s each on one H200.", "HSE06 relaxation and single point, in our DFT code, 10 runs (180 to 181 atoms): 19 to 26 s each on one H200.", "single points in r²SCAN, HSE06, DD-PBE0, HISS, with the search for lower states, in our DFT code (180 atoms): 137 s on one H200.", "single points in HSE06, with the search for lower states, in our DFT code (180 atoms): 36 s on one H200.", "the whole cell's rough r²SCAN force constants, by finite differences, in our DFT code, 19 runs (181 atoms): 127 to 174 s each on one H200.", "r²SCAN saddle search and single point, in our DFT code, 12 runs (181 atoms): 12 to 19 s each on one H200.", "HSE06 saddle search and single point, in our DFT code, 11 runs (181 atoms): 23 to 81 s each on one H200.", "the molecule H₂ in each method, in our DFT code (2 atoms): 52 s on one H200.", "r²SCAN saddle search and single point, in our DFT code, 7 runs (181 atoms): 203 to 334 s each on 8 vCPUs (AMD EPYC).", "single points in HSE06, DD-PBE0, HISS, with the search for lower states, in our DFT code, 10 runs (181 atoms): 39 to 60 s each on one H100.", "HSE06 saddle search and single point, in our DFT code, 7 runs (181 atoms): 25 to 45 s each on one H100.", "the whole cell's rough r²SCAN force constants, by finite differences, in our DFT code, 7 runs (181 atoms): 145 to 183 s each on one H100.", "r²SCAN force constants by finite differences, in our DFT code, 9 runs (181 atoms): 10 to 17 s each on one H200.", "rough r²SCAN relaxations of a search, in our DFT code, 96 runs (180 to 181 atoms): 233 to 2,597 s each on 4 vCPUs (AMD EPYC, Intel Xeon).", "r²SCAN relaxation and single point, in our DFT code, 6 runs (180 to 181 atoms): 181 to 784 s each on 8 vCPUs (AMD EPYC, Intel Xeon).", "HSE06 relaxation and single point, in our DFT code, 3 runs (181 atoms): 25 to 36 s each on one H100.", "r²SCAN force constants by finite differences, in our DFT code, 3 runs (181 atoms): 359 to 817 s each on 8 vCPUs (AMD EPYC, Intel Xeon)."]}